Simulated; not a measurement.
{"formula": "La2Y3ScTe6", "space_group": "C2/m", "property": "Bader charges", "method": {"name": "r²SCAN+rVV10, with Bader's analysis of the density", "program": "our DFT code", "known_error": "In our tests on over 100 crystals, our DFT code's and VASP's mean charges of an element differed by 0.01 e in the median, and by about 0.3 e at most, in perchlorates, where our DFT code's match a calculation with all the electrons."}, "notes": ["Sites are numbered by element in the order of the structure's list, and are given only where an element's atoms differ by 0.05 e or more.", "A Bader charge is not an oxidation state: in a salt it's usually smaller, and in an alloy it also counts how the atoms share the space.", "Our own script averages the atoms' charges, and gives any maximum of the density on a bond between two like atoms of a non-metal or metalloid to those atoms.", "Electrons between the atoms, as in an electride, count as an atom's unless the density has a maximum there.", "The values leave out spin–orbit coupling."], "structure": {"cell": {"a": 19.134, "b": 4.374, "c": 8.812, "beta": 103.27}, "sites": [["La", "4i", 0.3327, 0, 0.1656], ["Y", "2a", 0, 0, 0], ["Y", "4i", 0.3263, 0, 0.6635], ["Sc", "2c", 0, 0, 0.5], ["Te", "4i", 0.16, 0, 0.5685], ["Te", "4i", 0.162, 0, 0.0933], ["Te", "4i", 0.494, 0, 0.7373]], "relaxed_in": "r²SCAN+rVV10", "starting_structure": "a calculated one from the Alexandria database"}, "values": {"mean_charges_e": {"La": 1.42, "Y": 1.65, "Sc": 1.52, "Te": -1.55}, "charges_of_unlike_sites_e": {"Te1": -1.56, "Te2": -1.59, "Te3": -1.51}, "mean_basin_volumes_Å3": {"La": 24.2, "Y": 17.4, "Sc": 13.7, "Te": 40.8}}, "ground_state": {"method": "r²SCAN+rVV10", "program": "our DFT code", "energy_above_hull_meV_per_atom": 46, "magnetic_order": "none"}, "run_times": {"this_property": ["Our DFT code, r²SCAN+rVV10 single point with Bader charges (12 atoms, 288 k-points): 28 s on 16 vCPUs (AMD EPYC)."]}}